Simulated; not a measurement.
{"formula": "SrLaN2", "space_group": "C2/m", "property": "magnetic ground state among collinear orders", "method": {"name": "r²SCAN", "program": "dft", "known_error": "On metals with no moment on V to Ni or in an f shell in our tests, it told rightly whether a magnet has a net moment or is an antiferromagnet in 4 of 7, gave moments to 7 of 18 that have no magnetic order, and made weak magnets' moments several times too large. Its competing phases and elements may have used any of our builds. Put on one zero, their energies agreed within 0.13 meV per atom in nine of ten, but about one magnetic run in fifty ended in another state."}, "notes": ["The moments are spins alone, and a site's is that within a sphere whose radius is about 0.4 of its atom's shortest bond.", "A label such as N2 counts that element's sites, in the structure's order.", "The polarisation is averaged over about 0.1 eV, and is negative since it favours the spin of the negative moments."], "caution": "Some of these results are doubtful; see the notes after them.", "structure": {"cell": {"a": 12.875, "b": 3.727, "c": 6.627, "beta": 92.62}, "sites": [["Sr", "4i", 0.1293, 0, 0.4124], ["La", "4i", 0.3595, 0, 0.1129], ["N", "4i", 0.24, 0, 0.7769], ["N", "4i", 0.4759, 0, 0.4081]], "relaxed_in": "r²SCAN", "starting_structure": "a calculated one, made by putting other elements into a structure from the Materials Project or the Crystallography Open Database and relaxing it with the learned potential PET-OMat"}, "values": {"magnetic_order": "ferrimagnetic", "kind_of_order_is_decided_in_this_method": true, "net_moment_μB_per_formula_unit": 0.0, "site_moments_μB": {"N2": 0.08}, "spin_polarisation_at_fermi_level_percent": -99, "whole_band_gap_of_the_insulating_spin_eV": 0.33, "list_of_orders": [{"order": "weak moments", "energy_meV_per_magnetic_atom": 0}, {"order": "no moments", "energy_meV_per_magnetic_atom": 11.8}]}, "ground_state": {"method": "r²SCAN", "program": "dft", "energy_above_hull_meV_per_atom": 43}, "notes_on_the_results": {"notes": ["By their coarse meshes of k-points, the list's energies can be several meV off.", "The sites' moments are cancelled by an opposed spin that is spread over the other atoms and between them. DFT often gives a metal weak moments that the real one lacks, so this one's may not be real.", "This is the lowest state found from six collinear starts. The list's distances and energies, per magnetic atom, are from rougher runs with fewer k-points, on the structure relaxed from parallel spins. With the two compared states relaxed and with the full k-points, the best other state whose large spins aren't parallel, which has no moments, lies 5.1 meV per magnetic atom higher. The atoms that count as magnetic here are half of the N.", "It is a half-metal, with its gap in the spin of the positive moments.", "The ground state's bands, in r²SCAN, touch or overlap only slightly, and that functional can close a real gap."]}}